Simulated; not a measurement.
{"formula": "LaNi2", "space_group": "C2/m", "property": "electric field gradients and quadrupole couplings", "method": {"name": "r²SCAN", "program": "our DFT code", "known_error": "In our tests on 74 crystals, 83 quadrupole couplings of various elements lay typically 10% from the measured ones, and within 25% four times in five, though small ones can be far off."}, "notes": ["The gradients are for atoms at rest. Vzz is the tensor's principal value of largest size. A coupling is the size of eQVzz/h, for the isotope's tabulated quadrupole moment Q (Stone, IAEA, INDC(NDS)-0833, 2021). A site's number counts its element's sites in the structure's order."], "caution": "Some of these results are doubtful; see the notes after them.", "values": {"sites": {"La": {"Vzz_1e21_V_per_m2": 10.3, "asymmetry": 0.76, "Vzz_axis": "at 66° to its shortest bond (to Ni)", "isotope": "139La", "quadrupole_coupling_size_MHz": 51.4, "highest_NQR_line_MHz": 10.3}, "Ni1": {"Vzz_1e21_V_per_m2": 3.12, "asymmetry": 0.47, "isotope": "61Ni", "quadrupole_coupling_size_MHz": 12.2, "highest_NQR_line_MHz": 6.33}, "Ni2": {"Vzz_1e21_V_per_m2": 3.74, "asymmetry": 0.4, "isotope": "61Ni", "quadrupole_coupling_size_MHz": 14.7, "highest_NQR_line_MHz": 7.52}}}, "structure": {"cell": {"a": 10.26, "b": 4.055, "c": 5.597, "beta": 107.45}, "sites": [["La", "4i", 0.1034, 0, 0.3012], ["Ni", "4i", 0.2169, 0, 0.8929], ["Ni", "4i", 0.3936, 0, 0.2988]], "relaxed_in": "r²SCAN", "starting_structure": "a calculated one from the Alexandria database"}, "ground_state": {"method": "r²SCAN", "program": "our DFT code", "energy_above_hull_meV_per_atom": 38, "magnetic_order": "none"}, "notes_on_the_results": {"notes": ["The gradient at Ni1 and Ni2 is less sure than the known error says. In our repeats of gradients over 0.3 × 10²¹ V/m² that passed our other checks, our DFT code's and VASP's sizes differed by over a quarter at 17 of 48 sites of Ni and 12 of 44 of Ir, against 4% of all others.", "At Ni1 and Ni2, a coarser mesh of k-points may change the gradient by up to a quarter, or by 0.04 × 10²¹ V/m² where it is small.", "The remaining notes are on the crystal's structure and ground state.", "Another structure of this formula, one from the Materials Project in space group Fd-3m, lies 14 meV per atom below the crystal."]}, "run_times": {"this_property": ["Our DFT code, r²SCAN single point with electric field gradients, 2 runs (6 atoms): 62 s (1,944 k-points) and 90 s (3,840 k-points) on 16 vCPUs (Intel Xeon)."]}}